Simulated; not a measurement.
{"title": "Dissociative adsorption, on bare Mo(110): SiMe₃(NMe₂) dissociates at its bond to NMe₂", "sort": "dissociative adsorption", "process": "Steps of this sort occur in an inhibitor's adsorption for area-selective deposition. These molecules and this surface are one of many combinations that were calculated for comparison, and need not be a working process.", "equation": "SiMe₃(NMe₂) → SiMe₃* + NMe₂*", "notation": "A star marks what is bound to the surface. Me is methyl and NMe₂ is dimethylamido.", "surface": "bare Mo(110)", "molecules": ["SiMe₃(NMe₂), (dimethylamino)trimethylsilane (DMATMS)"], "series": [{"series": "on several surfaces: SiMe₃(NMe₂) dissociates at its bond to NMe₂", "what_changes": "the surface", "here": "bare Mo(110)"}, {"series": "on bare Mo(110): SiMe₃L dissociates at its bond to L", "what_changes": "the ligand L", "here": "NMe₂"}], "method": {"slab": "The slab was cut from the bulk crystal, with 4 atomic layers. The lowest 2 are held at the bulk's places. The cell has r²SCAN+rVV10's own lattice constants. For this record DFT relaxed all but the 32 held atoms of the slab's 64 (Mo₆₄), in a periodic cell of 10.89 by 10.89 Å at 109° (1.12 nm²) that is 25 Å high.", "dft": "Plane-wave PAW DFT in our DFT code, with a cutoff of 510 eV (around which the plane waves fade out), a 3×3 mesh of k-points centred on Γ, Gaussian smearing of 0.2 eV and a dipole correction. Each gas is one molecule in a box, at the same cutoff. Structures were converged on r²SCAN+rVV10's own forces, to 0.03 eV/Å unless a doubt says otherwise, by our optimiser, in which a learned potential only chooses the next point. Each energy is then a single point with a search for lower electronic states, magnetic ones included. The values in rev-vdW-DF2 and RPBE are such single points on r²SCAN+rVV10's structures, and not those methods' own minima or saddles. RPBE has no dispersion term, so can put a state that dispersion binds, as it does a large adsorbed molecule, far too high.", "search": "Paths were searched with the potential PET-MAD (PET-MAD-S 1.6, learned from r²SCAN without spin), with D3(BJ) added. From 3 choices of reacting atoms it relaxed 311 poses with the bonds half made, tried to climb from 46 of them to saddles, and drove the bonds from 78 other starts, and found 4 paths, repeats included. The choices were of these sorts: over one Mo atom; with the molecule's Si brought to a Mo atom bonded to ten Mo, and its N to a Mo atom bonded to ten Mo; with only the ligand brought to a Mo atom bonded to ten Mo. A second learned potential made 145 further searches for saddles and relaxed 200 poses of the adsorbed gas. 2 of the lowest paths were then tried in DFT. A path, or another reaction altogether, may exist.", "warnings": "The optimiser's points go through the program's interface for dynamics, which can warn of a trajectory's energy whenever the search jumps to an unrelated structure. A real change of electronic state at a given structure shows against its single point, and is then listed as a doubt."}, "known_errors": ["This sort of step missed our check against measurements. Against 10 barriers from the gas to the dissociation of H₂, CH₄ and NH₃ on elemental metals, derived from experiments, r²SCAN+rVV10 was off by 0.34 eV on average (55% of their mean size), and too low in 9. Of 24 differences over 0.3 eV between those cases, r²SCAN+rVV10 had the right sign in 24, and was off by 0.26 eV (35%) on average. Most of the references are for a rigid face, where ours relaxes. That of H₂ on Ru is on the way in from the gas, where ours is a later saddle. No precursor was checked.", "In 97 random steps of this kind, searched with one potential, a second search with twice the tries found a path more than 0.1 eV lower, or one with no barrier, in 16, where barriers averaged 0.9 eV. Three slower ones hadn't ended, and neither search can find a mechanism that wasn't among its routes.", "On our structures, mostly of non-metals, VASP's single points repeated 133 of r²SCAN+rVV10's barriers to 0.008 eV on average (1% of their mean size), and 159 reaction energies to 0.012 eV (1%). A finer k-mesh moved such values by under 0.01 eV on average (under 1%), and by 0.17 eV at most.", "Energies are electronic ones, extrapolated to no smearing, with no zero-point, thermal or entropy terms and no spin–orbit coupling. They hold for this slab and coverage, and the slab's size wasn't varied for this case."], "reacting_bonds": {"where_the_product's_search_began": "with only the ligand brought to a Mo atom bonded to ten Mo", "bonds_to_break": ["Si65–N79"], "pairs_that_the_search_drew_together": ["N79–Mo52"]}, "outcome": "No path for this step was found, so the barrier is unknown. One search ended thus: “It reacted in another way first.” The product is the lowest that a separate search with the potential found, relaxed by DFT.", "values": [{"quantity": "barrier", "definition": "No path was found.", "eV": null}, {"quantity": "adsorption energy", "definition": "The energy of the adsorbed complex less that of the reactants apart. It's negative where the gas binds, before it reacts. Only places near the reacting sites were searched.", "eV": {"r²SCAN+rVV10": -1.33, "rev-vdW-DF2": -1.11, "RPBE": 0.53}, "agreement": "The slab's 2 methods with dispersion agree on the sign, and span 0.22 eV, or 17% of r²SCAN+rVV10's value. RPBE, without dispersion, has the opposite sign to r²SCAN+rVV10."}, {"quantity": "reaction energy", "definition": "The energy of the surface after the step less that of the reactants apart. It's negative where the step releases energy.", "eV": {"r²SCAN+rVV10": -2.42, "rev-vdW-DF2": -2.15, "RPBE": -0.32}, "agreement": "The slab's 2 methods with dispersion agree on the sign, and span 0.27 eV, or 11% of r²SCAN+rVV10's value. RPBE, without dispersion, has the same sign as r²SCAN+rVV10."}], "states": {"about": "All of these are r²SCAN+rVV10's, unless a key names another method. An atom's number is its place in the cell, and a bonded neighbour is any atom within about 1.3 times the sum of the covalent radii, which at a saddle can be a mere contact. Energies count from the surface before the step, with any arriving gas far away. Where a molecule has no bound empty level, its LUMO is a state of its box. A d band's centre is taken from 10 eV below the Fermi level to 5 eV above. The dipole is the whole cell's, and is positive where its positive end is on top.", "in_order": [{"state": "the surface before the step", "is": "a minimum", "bonded_neighbours_Å": {"Mo52": "10 Mo at 2.65 to 3.14"}, "bader_charges_e": {"Mo52": -0.07}, "work_function_eV": 4.74, "d_band_centres_from_the_fermi_level_eV": {"Mo52": -0.34}, "dipole_e_Å": 0.08}, {"state": "the arriving gas", "is": "a molecule of SiC₅H₁₅N", "lengths_Å": {"Si65–N79": 1.73}, "bonded_neighbours_Å": {"Si65": "N79 1.73, C70 1.87, C66 1.87, C74 1.88", "N79": "C80 1.45, C78 1.45, Si65 1.73"}, "bader_charges_e": {"Si65": 3.02, "N79": -1.51}, "homo_lumo_gap_eV": {"r²SCAN+rVV10": 4.76}}, {"state": "the adsorbed complex", "is": "a minimum off the path, the lowest that was found with the gas whole, which may lie at another site", "energy_eV": -1.33, "lengths_Å": {"Si65–N79": 1.82, "N79–Mo52": 2.43, "H86–Mo51": 2.33}, "bonded_neighbours_Å": {"Mo51": "10 Mo at 2.64 to 3.18", "Mo52": "N79 2.43, 10 Mo at 2.72 to 3.18", "Si65": "N79 1.82, C70 1.86, C66 1.86, C74 1.88", "N79": "C78 1.48, C80 1.48, Si65 1.82, Mo52 2.43", "H86": "C80 1.11"}, "bader_charges_e": {"Mo51": -0.03, "Mo52": 0.16, "Si65": 2.98, "N79": -1.44, "H86": -0.03, "sum over the atoms from the gas": -0.11}, "work_function_eV": 3.31, "dipole_e_Å": 0.95}, {"state": "the surface after the step", "is": "a minimum", "energy_eV": -2.42, "lengths_Å": {"Si65–N79": 5.3, "N79–Mo52": 2.21}, "bonded_neighbours_Å": {"Mo52": "N79 2.21, 10 Mo at 2.67 to 3.19", "Si65": "C70 1.90, C66 1.92, C74 1.92, Mo51 2.63, Mo55 2.76, Mo50 2.77", "N79": "C80 1.47, C78 1.47, Mo52 2.21, Mo49 2.21"}, "bader_charges_e": {"Mo52": 0.25, "Si65": 1.81, "N79": -1.17, "sum over the atoms from the gas": -0.99}, "work_function_eV": 3.62, "dipole_e_Å": 0.75, "other_bonds_since_the_reactants": "Mo49–N79, Mo50–Si65, Mo50–C74, Mo50–H75, Mo51–Si65, Mo55–Si65, Mo55–C66 and Mo55–H67 formed"}]}, "structures": {"about": "Positions in Å of the reacting groups and the atoms that hold them, with the vacuum along +z. The slab is periodic in its plane, so two bonded atoms may be printed a cell apart. The minima and saddles are r²SCAN+rVV10's.", "the surface before the step": "Mo49 3.63 5.13 12.59; Mo50 6.35 -2.56 12.59; Mo51 5.45 0.00 12.59; Mo52 4.54 2.57 12.59; Mo55 8.17 0.00 12.59", "the surface after the step": "Mo49 7.23 -5.18 12.65; Mo50 6.36 -2.60 12.70; Mo51 5.43 0.03 12.59; Mo52 4.58 2.60 12.68; Mo55 8.16 0.02 12.71; Si65 6.58 -0.81 14.81; C66 8.31 -0.17 15.33; H67 9.10 0.16 14.61; H68 8.17 0.71 15.96; H69 8.82 -0.96 15.90; C70 5.43 0.03 16.07; H71 5.45 1.11 15.95; H72 5.76 -0.22 17.08; H73 4.40 -0.31 15.94; C74 6.51 -2.65 15.35; H75 6.55 -3.51 14.62; H76 5.58 -2.81 15.90; H77 7.37 -2.83 15.99; C78 6.64 -6.80 15.33; N79 7.73 -6.40 14.43; C80 8.82 -5.95 15.30; H81 6.28 -5.96 15.93; H82 6.97 -7.60 16.01; H83 5.76 -7.18 14.78; H84 9.71 -5.62 14.75; H85 9.17 -6.77 15.95; H86 8.49 -5.12 15.94"}, "run_times": ["search for the step's paths with the learned potential PET-MAD and D3(BJ), 2 runs (86 atoms): 4,566 to 9,264 s each on 16 vCPUs (AMD EPYC).", "first guesses at the step's saddles with the learned potential PET-MAD and D3(BJ), 2 runs (86 atoms): 423 to 532 s each on 16 vCPUs (AMD EPYC).", "searches for saddles and their ends with a learned potential, and not DFT, 5 runs (86 atoms): 7 to 488 s each on one shared H100.", "relaxations with a learned potential, and not DFT, 3 runs (86 atoms): 38 to 60 s each on one shared H100.", "checks of the proposed structures with the learned potential PET-MAD and D3(BJ), 3 runs (86 atoms): 10 to 81 s each on 8 vCPUs (AMD EPYC, Intel Xeon).", "search for the lowest product with the learned potential PET-MAD and D3(BJ) (86 atoms): 369 s on 16 vCPUs (AMD EPYC).", "r²SCAN+rVV10 relaxation in our DFT code, with the learned potential PET-MAD choosing the steps, 6 runs (64 to 86 atoms): 136 to 388 s each on 16 vCPUs (AMD EPYC, Intel Xeon).", "r²SCAN+rVV10 single point in our DFT code, with a search for lower electronic states, 6 runs (64 to 86 atoms): 494 to 884 s each on 16 vCPUs (AMD EPYC, Intel Xeon).", "r²SCAN+rVV10 relaxation of a molecule in our DFT code, with the learned potential PET-MAD choosing the steps (22 atoms): 36 s on 8 vCPUs (AMD EPYC).", "r²SCAN+rVV10 single point of a molecule in our DFT code, with a search for lower electronic states (22 atoms): 35 s on 8 vCPUs (AMD EPYC).", "rev-vdW-DF2 single point of a molecule in our DFT code, with a search for lower electronic states (22 atoms): 20 s on 8 vCPUs (AMD EPYC).", "RPBE single point of a molecule in our DFT code, with a search for lower electronic states (22 atoms): 12 s on 8 vCPUs (AMD EPYC).", "rev-vdW-DF2 single point in our DFT code, with a search for lower electronic states, 3 runs (64 to 86 atoms): 246 to 538 s each on 16 vCPUs (AMD EPYC, Intel Xeon).", "RPBE single point in our DFT code, with a search for lower electronic states, 3 runs (64 to 86 atoms): 235 to 472 s each on 16 vCPUs (AMD EPYC).", "r²SCAN+rVV10 force constants by finite differences in our DFT code, 3 runs (64 to 86 atoms): 239 to 2,542 s each on 16 vCPUs (AMD EPYC, Intel Xeon).", "r²SCAN+rVV10 force constants by finite differences in our DFT code (22 atoms): 260 s on 8 vCPUs (AMD EPYC).", "turning groups about their bonds, with no energies: 2 s on 4 vCPUs (Intel Xeon).", "r²SCAN+rVV10 search for saddles and their ends in our DFT code, with the learned potential PET-MAD choosing the steps (86 atoms): 8,206 s on 16 vCPUs (AMD EPYC)."]}